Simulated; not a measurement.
{"material": "amorphous Zn₇₀Sn₂₁W₉ oxide", "family": "amorphous oxide semiconductors", "design": {"base": "Zn", "second": "W", "second_percent": 9, "third": "Sn", "third_percent": 21, "fourth": null, "fourth_percent": 0}, "nominal_atomic_percent": {"O": 58.16, "Sn": 8.79, "W": 3.77, "Zn": 29.29}, "method": "One cell of this glass, which learned potentials quenched from the melt and DFT then relaxed. One cell's values scatter about the glass's. Springs kept the hot anions from pairing. So fast a quench leaves more disorder than a real glass has, and the composition may really crystallise or unmix. VASP then calculated the cells in r²SCAN+rVV10 at one k-point, without spin. A cell counts as relaxed if no force is over 0.15 eV/Å. A learned potential proposes how the ions follow a strain or a field, and directions in which it slides are pinned. That can leave one cell's modulus a fifth too high. The moduli are Voigt's averages, an upper bound. Neighbours are counted within 1.32 times the cation's usual distance to its three nearest anions, and their means are over the cations. The mean bond length averages each kind of bond's median. The formation energy is from the elements' crystals and molecules, whose runs had their own cutoff and k-meshes, with no correction. The electrons' responses are plain r²SCAN's. The spectrum is of independent electrons on a finer mesh, with the empty bands raised by HSE06's shift. Tauc's line is fitted where α is 30,000 to 200,000 per cm, and no gap is given where it ends well below the cells' lowest transitions. The index is at 633 nm, from ε∞ in a finite field, with that spectrum's dispersion.", "check_against_measurements": {"summary": "Against measurements on dense films and bulk glasses of oxides and oxynitrides, this method's mean error, and its root-mean-square error in a change, were: density 1% low and 5% (45 cases); Young's modulus 18% low and 21% (29 cases); index 1% high and 3% (34 cases); dielectric constant κ 3% low and 37% (76 cases); Tauc gap 13% low and 23% (31 cases, and 1 with no value). Over amorphous materials of all sorts, they were 1% high and 2% for 50 bond lengths, and 1% high and 13% for 53 coordination numbers. No formation energy or thermal conductivity was compared.", "properties": {"density": {"bar": "met", "least_change_taken_as_resolved": "12%"}, "Young's modulus": {"bar": "missed, with an error in a change of 21% (23% among films), against a bar of 11% and 64% for predicting no change", "least_change_taken_as_resolved": "26%"}, "refractive index": {"bar": "missed, with an error in a change of 4.1% among films, against a bar of 3.5% and 19% for predicting no change", "least_change_taken_as_resolved": "7%"}, "dielectric constant κ": {"bar": "missed, with an error in a change of 37% (45% among films), against a bar of 15% and 90% for predicting no change", "least_change_taken_as_resolved": "57%"}, "mean bond length": {"bar": "missed, with an error in a change of 2.7% among films, against a bar of 2% and 22% for predicting no change", "least_change_taken_as_resolved": "4%"}, "mean coordination number": {"bar": "missed, with an error in a change of 13% (15% among films), against a bar of 10% and 69% for predicting no change", "least_change_taken_as_resolved": "17%"}}}, "atoms_in_the_cell": {"O": 60, "Sn": 9, "W": 4, "Zn": 30}, "density_g_per_cm3": 6.147, "youngs_modulus_gpa": 97.228, "mean_coordination": 4.651, "mean_bond_length_angstrom": 1.998, "formation_energy_ev_per_atom": -1.725, "bulk_modulus_gpa": 89.746, "shear_modulus_gpa": 36.844, "failures": [], "structure_from_the_learned_potential": {"cubic_cell_side_angstrom": 10.891, "positions_angstrom": {"O": [[0.985, 10.211, 2.298], [8.063, 1.203, 2.975], [8.822, 9.479, 10.025], [8.137, 4.162, 9.343], [7.147, 9.949, 6.805], [6.9, 6.209, 5.729], [9.984, 1.033, 0.759], [3.769, 10.728, 10.422], [8.418, 6.904, 8.022], [10.41, 5.552, 5.342], [1.535, 3.962, 5.545], [3.191, 1.161, 4.938], [1.348, 0.937, 9.548], [5.98, 1.225, 5.463], [6.359, 4.594, 1.038], [8.717, 6.624, 3.01], [9.819, 10.415, 4.378], [0.968, 7.284, 7.419], [2.512, 9.916, 7.43], [5.246, 7.68, 7.051], [0.701, 9.317, 10.292], [10.754, 6.584, 10.236], [4.398, 3.034, 10.52], [9.383, 9.435, 1.912], [4.815, 10.841, 7.598], [6.41, 3.35, 3.769], [5.575, 7.903, 0.999], [10.147, 4.145, 7.618], [5.973, 2.545, 7.979], [1.016, 4.885, 2.536], [8.577, 8.199, 5.653], [0.708, 7.57, 1.625], [0.167, 1.909, 6.255], [3.432, 3.543, 2.872], [8.165, 7.295, 0.346], [5.3, 6.074, 3.124], [3.215, 5.807, 0.496], [2.72, 6.554, 4.866], [3.091, 8.289, 2.452], [7.145, 2.138, 0.195], [3.302, 7.878, 9.619], [0.208, 2.158, 3.2], [4.746, 9.104, 4.769], [2.891, 4.948, 8.135], [3.033, 2.325, 7.888], [6.929, 10.313, 0.773], [6.229, 8.591, 9.335], [7.102, 0.45, 8.959], [1.869, 9.367, 4.778], [9.612, 1.431, 9.187], [10.286, 9.863, 7.3], [7.065, 9.053, 3.648], [2.428, 1.385, 1.341], [4.389, 3.898, 5.444], [0.039, 7.82, 4.016], [9.15, 3.361, 4.94], [5.503, 5.162, 8.852], [1.197, 3.664, 0.041], [5.267, 1.22, 2.471], [8.234, 1.538, 6.687]], "Sn": [[3.115, 0.501, 8.666], [4.664, 2.256, 4.163], [10.001, 0.583, 2.697], [1.573, 2.989, 2.047], [9.014, 8.559, 3.726], [10.111, 8.288, 0.373], [6.451, 8.423, 5.582], [8.32, 0.592, 10.556], [6.293, 3.696, 10.036]], "W": [[6.468, 0.817, 7.31], [6.897, 8.606, 0.046], [10.583, 3.747, 5.92], [1.441, 8.706, 3.127]], "Zn": [[9.797, 0.411, 6.097], [8.724, 2.792, 8.13], [8.848, 6.337, 6.109], [1.37, 7.786, 9.174], [0.951, 8.926, 6.488], [0.06, 2.262, 10.31], [2.771, 4.809, 4.221], [9.316, 5.706, 9.249], [10.834, 10.649, 8.92], [7.085, 6.084, 2.164], [4.353, 8.816, 8.254], [3.842, 6.001, 9.455], [8.667, 8.842, 7.722], [6.562, 10.696, 2.831], [7.705, 2.107, 4.723], [4.296, 1.367, 0.739], [3.628, 7.764, 0.652], [6.894, 2.669, 2.017], [4.439, 3.8, 7.393], [1.827, 10.73, 0.355], [4.485, 4.883, 1.666], [10.493, 5.876, 3.381], [1.211, 5.754, 0.713], [3.507, 10.262, 5.629], [5.888, 5.008, 4.694], [6.52, 6.39, 7.777], [2.118, 2.133, 6.146], [2.678, 3.518, 9.572], [2.17, 6.038, 6.653], [4.186, 7.442, 3.968]]}}, "structure_relaxed_by_dft": {"cubic_cell_side_angstrom": 10.848, "positions_angstrom": {"O": [[0.963, 10.155, 2.282], [8.043, 1.188, 2.986], [8.771, 9.396, 10.008], [8.049, 4.155, 9.235], [7.079, 9.879, 6.784], [6.918, 6.152, 5.715], [9.935, 1.014, 0.763], [3.76, 10.655, 10.394], [8.41, 6.847, 8.003], [10.48, 5.557, 5.413], [1.539, 3.844, 5.464], [3.141, 1.163, 4.824], [1.367, 1.008, 9.591], [5.897, 1.172, 5.442], [6.322, 4.56, 1.008], [8.699, 6.526, 3.061], [9.787, 10.338, 4.373], [0.984, 7.372, 7.356], [2.22, 10.353, 7.218], [5.239, 7.599, 7.04], [0.7, 9.311, 10.233], [10.745, 6.553, 10.16], [4.346, 2.981, 10.447], [9.332, 9.368, 1.897], [4.749, 10.697, 7.62], [6.406, 3.317, 3.752], [5.537, 7.874, 0.999], [10.198, 4.125, 7.682], [5.879, 2.478, 7.954], [1.036, 4.866, 2.545], [8.548, 8.169, 5.636], [0.737, 7.533, 1.594], [0.09, 1.87, 6.26], [3.446, 3.544, 2.838], [8.16, 7.227, 0.44], [5.305, 6.05, 3.101], [3.208, 5.815, 0.451], [2.671, 6.566, 4.77], [3.112, 8.284, 2.423], [7.128, 2.123, 0.17], [3.318, 7.917, 9.534], [0.174, 2.153, 3.196], [4.729, 9.07, 4.778], [2.789, 4.988, 8.08], [3.01, 2.36, 7.844], [6.908, 10.274, 0.783], [6.322, 8.478, 9.308], [7.092, 0.415, 8.902], [1.858, 9.334, 4.744], [9.579, 1.438, 9.148], [10.153, 9.833, 7.32], [7.025, 8.972, 3.609], [2.433, 1.36, 1.394], [4.384, 3.907, 5.402], [0.045, 7.756, 3.983], [9.1, 3.437, 4.991], [5.422, 5.099, 8.777], [1.184, 3.669, 0.072], [5.26, 1.206, 2.461], [8.144, 1.537, 6.644]], "Sn": [[3.109, 0.558, 8.665], [4.636, 2.255, 4.131], [9.972, 0.549, 2.697], [1.577, 2.968, 2.073], [8.978, 8.487, 3.707], [10.1, 8.244, 0.357], [6.435, 8.347, 5.563], [8.295, 0.571, 10.497], [6.233, 3.648, 9.969]], "W": [[6.4, 0.789, 7.267], [6.915, 8.545, 0.107], [10.583, 3.732, 5.943], [1.451, 8.647, 3.114]], "Zn": [[9.674, 0.377, 6.081], [8.698, 2.783, 8.067], [8.874, 6.321, 6.102], [1.37, 7.78, 9.127], [0.891, 9.019, 6.45], [0.027, 2.284, 10.307], [2.774, 4.783, 4.224], [9.372, 5.606, 9.141], [0.038, 10.692, 8.813], [7.101, 6.004, 2.145], [4.58, 8.801, 8.34], [3.8, 6.019, 9.364], [8.579, 8.803, 7.801], [6.531, 10.64, 2.84], [7.703, 2.124, 4.71], [4.282, 1.345, 0.751], [3.596, 7.784, 0.615], [6.879, 2.646, 1.992], [4.352, 3.823, 7.338], [1.804, 10.684, 0.39], [4.457, 4.897, 1.646], [10.483, 5.812, 3.428], [1.212, 5.717, 0.706], [3.485, 10.245, 5.599], [5.905, 4.982, 4.663], [6.527, 6.283, 7.747], [2.043, 1.944, 6.148], [2.619, 3.535, 9.511], [2.147, 6.11, 6.578], [4.199, 7.426, 3.92]]}}, "run_times": ["melt and quench on the learned potential PET-MAD-S 1.6 (with VASP's single points, to correct its pressure), 6 runs (97 to 103 atoms): 4,508 to 7,364 s each on 16 vCPUs (AMD EPYC, Intel Xeon).", "r²SCAN+rVV10 relaxation in VASP, 6 runs (97 to 103 atoms): 1,300 to 13,058 s each on 16 vCPUs (AMD EPYC, Intel Xeon).", "r²SCAN response to a field in VASP, 4 runs (97 to 103 atoms): 3,301 to 4,016 s each on 16 vCPUs (AMD EPYC).", "r²SCAN+rVV10 force constants in VASP, 4 runs (97 to 103 atoms): 1,924 to 3,524 s each on 16 vCPUs (AMD EPYC, Intel Xeon).", "r²SCAN+rVV10 elastic constants in VASP, 6 runs (97 to 103 atoms): 2,779 to 3,590 s each on 16 vCPUs (AMD EPYC, Intel Xeon).", "HSE06 levels in VASP, 4 runs (97 to 103 atoms): 303 to 438 s each on 16 vCPUs (AMD EPYC, Intel Xeon).", "r²SCAN optical spectrum in VASP, 4 runs (97 to 103 atoms): 1,454 to 4,288 s each on 16 vCPUs (AMD EPYC)."]}